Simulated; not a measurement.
{"formula": "Sc2SeBr2", "space_group": "R-3m", "property": "plasma frequency and Fermi velocity", "method": {"name": "r²SCAN+rVV10", "program": "The DFT code and BoltzTraP2 26.3.1", "known_error": "In our tests on 28 metals, its plasma frequencies missed the measured ones by 13% in the median and were mostly too high, most of all in the magnets Fe and FeSn, at 1.7 and 2.6 times the measured."}, "notes": ["BoltzTraP2 interpolated the bands from 11336 irreducible k-points. The sums over the Fermi surface are at 300 K, without spin–orbit coupling. The plasma frequency is Drude's, unscreened. All electrons are taken to have one mean free path λ, which isn't calculated. Correlations that make electrons heavier are left out."], "structure": {"cell": {"a": 3.84, "c": 28.24}, "sites": [["Sc", "6c", 0, 0, 0.3844], ["Se", "3a", 0, 0, 0], ["Br", "6c", 0, 0, 0.2227]], "relaxed_in": "r²SCAN+rVV10", "starting_structure": "a calculated one from the Alexandria database"}, "values": {"plasma_frequency_eV": 3.11, "rms_fermi_velocity_1e5_m_per_s": 4.24, "resistivity_times_mean_free_path_1e-16_ohm_m2": 24.5, "lowest_plasma_frequency_eV": 0.34, "highest_plasma_frequency_eV": 3.81, "resistivity_times_mean_free_path_along_best_axis_1e-16_ohm_m2": 16.4, "resistivity_times_mean_free_path_along_worst_axis_1e-16_ohm_m2": null}, "ground_state": {"method": "r²SCAN+rVV10", "program": "dft", "energy_above_hull_meV_per_atom": 0, "magnetic_order": "none"}, "notes_on_the_results": {"notes": ["The plasma frequency is 3.81 eV in the ab plane and 0.34 along c, with a root mean square of 3.11. On their own k-mesh, these sums have 0.50 states per eV and atom at the Fermi level.", "The resistivity times λ is 16.4 × 10⁻¹⁶ Ω m² in the ab plane and 2100 along c, with a harmonic mean of 24.5. A product of over 999 isn't given as a value, since it is only rough, and the k-mesh's noise can make it far too low."]}, "run_times": {"this_property": ["r²SCAN+rVV10 single point with band energies, 2 runs (5 atoms, 432 k-points): 12 s (bands at 80 k-points) and 15 s (bands at 198 k-points) on 4 vCPUs (Intel Xeon).", "r²SCAN+rVV10 single point with band energies, 13 runs (5 atoms, 432 k-points): from 4 s (bands at 320 k-points) to 26 s (bands at 2,834 k-points) on 16 vCPUs, summing to 2.9 min.", "BoltzTraP2, band interpolation and Boltzmann transport, 4 runs (5 atoms, 3 bands): from 4 s (80 irreducible k-points) to 12 s (1,344 irreducible k-points) on 4 vCPUs (AMD EPYC), summing to 27 s.", "BoltzTraP2, band interpolation and Boltzmann transport, 2 runs (5 atoms, 3 bands): 66 s (4,288 irreducible k-points) and 9.2 min (11,336 irreducible k-points) on 32 vCPUs (Intel Xeon).", "Together these used 6.3 vCPU-hours."]}}